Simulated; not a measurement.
{"formula": "Y2FeRh2Ir2B4", "space_group": "Fmmm", "property": "Mössbauer parameters", "of": {"nucleus": "193Ir"}, "method": {"name": "r²SCAN", "program": "dft", "known_error": "These runs use's own PAW data, which differ from the ground state's."}, "notes": ["Spin–orbit coupling is left out, which can move the gradients at and beside Ir. In our tests it moved some heavy elements' by next to nothing, and Bi's in Bi₂Se₃ by over half.", "The remaining notes are on the crystal's structure and ground state.", "r²SCAN puts the magnetic metals Cr, Fe and Co too low in energy beside many of their compounds, so one that has been made can seem unstable, most of all where that element is among its competing phases."], "structure": {"cell": {"a": 5.431, "b": 9.349, "c": 11.288}, "sites": [["Y", "8i", 0, 0, 0.3614], ["Fe", "4a", 0, 0, 0], ["Rh", "8f", 0.25, 0.25, 0.25], ["Ir", "8e", 0.25, 0.25, 0], ["B", "16m", 0, 0.1488, 0.1289]], "relaxed_in": "r²SCAN", "starting_structure": "a calculated one from the Open Quantum Materials Database"}, "values": {"sites": {"Ir": {"isomer_shift_mm_per_s": 0.02, "quadrupole_splitting_mm_per_s": -1.83, "Vzz_1e21_V_per_m2": -11.7, "asymmetry": 0.3, "Vzz_axis": "at 41° to its shortest bond (to B)"}}}, "ground_state": {"method": "r²SCAN", "program": "dft", "energy_above_hull_meV_per_atom": 63, "magnetic_order": "none"}, "notes_on_the_results": {"notes": ["The parameters are for atoms at rest. Velocities are for the γ ray of 73 keV. The splitting has the sign of eQVzz, for the ground level's tabulated quadrupole moment Q of +751 mb (Stone, IAEA, INDC(NDS)-0833, 2021).", "By Löwdin's projections in the DFT code, Ir's d orbitals hold 7.85 electrons, and dxy + dx²−y² − (dxz + dyz)/2 − dz² is +0.23, with z along the axis of Vzz. These counts move charge from anions to cations, so they compare only between sites with like neighbours, and to about 0.03 electron. A positive imbalance makes Vzz more positive, but uneven p orbitals, which aren't counted, often outweigh it.", "The isomer shift is against Ir metal, from the density at the nucleus by a straight line that is fitted to the measured shifts of 7 sites. So few sites make the known error itself unsure, and five of them are complex ions, which we calculated in salts of our own choice."]}, "run_times": {"this_property": ["r²SCAN single point with electric field gradients (11 atoms, 1,372 k-points): 68 s on 4 vCPUs (Intel Xeon).", "r²SCAN single point with electric field gradients on a coarser k-mesh as a check (11 atoms, 9×9×9 k-mesh): 55 s on 4 vCPUs (Intel Xeon).", "r²SCAN single point (11 atoms, 9×9×9 k-mesh): 13 s on 16 vCPUs (AMD EPYC).", "Together these used 12 vCPU-minutes."]}}